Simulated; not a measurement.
{"formula": "Nb3Au", "space_group": "Pm-3n", "property": "sound speeds, the Debye temperature, and rough estimates of the thermal conductivity", "method": {"name": "Christoffel's equation for sound, starting from the crystal as relaxed in vdW-DF2", "program": "VASP 6.6.1", "run_in": "vdW-DF2", "by_quantity": ["Debye temperature, longitudinal speed of sound, transverse speed of sound: vdW-DF2, from the elastic constants"], "in_general": "The elastic constants, from strained cells in the ground state's own method, give the speeds and the Debye temperature. Cahill's model gives the conductivity of a glass, and Slack's formula a rough one for the crystal, with no scattering calculated and the anharmonicity guessed from Poisson's ratio. In our test on 51 measured crystals, with r²SCAN's elastic constants, Slack's was typically off by a factor of 2.6, either way. The ground state's own program gives the stresses. Our own scripts fit the elastic constants to them, and apply the published formulas."}, "values": {"longitudinal_sound_speed_of_a_polycrystal_in_km/s": 4.56, "shear_sound_speed_of_a_polycrystal_in_km/s": 2.06, "Debye_mean_of_the_sound_speeds_in_km/s": 2.23, "highest_sound_speed_in_any_direction_in_km/s": 5.24, "lowest_sound_speed_in_any_direction_in_km/s": 1.54, "acoustic_impedance_of_a_polycrystal_in_MRayl": 46.8, "Debye_temperature_from_the_elastic_constants_in_K": 247, "least_lattice_thermal_conductivity_at_300_K_by_Cahill's_model_in_W/(m_K)": 0.63, "lattice_thermal_conductivity_at_300_K_by_Slack's_formula_in_W/(m_K)": null}, "structure": {"cell": {"a": 5.36}, "sites": [["Nb", "6c", 0.25, 0, 0.5], ["Au", "2a", 0, 0, 0]], "relaxed_in": "vdW-DF2", "starting_structure": "a measured one from the Crystallography Open Database"}, "notes_on_the_results": {"notes": ["Sound, from the elastic constants by VASP's vdW-DF2: in a polycrystal 4.56 km/s lengthwise and 2.06 in shear, from a bulk modulus of 155 GPa, a shear modulus of 43.7 GPa and a density of 10.26 g/cm³. Its acoustic impedance is 46.8 MRayl.", "The three waves' speeds in km/s are 5.24, 1.54 and 1.54 along a. Over all directions they range from 1.54 to 5.24.", "Debye temperature: 247 K, from a mean speed of 2.23 km/s, which is over the single crystal's directions and weights the slowest waves most.", "Cahill's model gives 0.63 W/(m K) at 300 K for the conductivity that its lattice would have as a glass, which is roughly the least that it could have.", "In vdW-DF2 it is a metal, whose electrons carry and scatter heat, so Slack's estimate is left out."]}, "run_times": {"this_calculation": ["The learned potential PET-OMat, finite-difference Hessian to precondition DFT's relaxation, 2 runs (8 atoms): 12 to 13 s each on 4 vCPUs (AMD EPYC).", "VASP, vdW-DF2 relaxation in a fixed cell for the elastic constants, 2 runs (8 atoms, 13×13×13 k-mesh, 4 steps): 36 to 39 min each on 16 vCPUs.", "Together these used 20 vCPU-hours."]}}